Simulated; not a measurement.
{"formula": "Pd4Au4Sn", "space_group": "I4/mmm", "property": "Mössbauer parameters", "of": {"nucleus": "197Au"}, "method": {"name": "r²SCAN", "program": "dft", "known_error": "Those of linear gold(I) were 11 to 38% too small, and those of square-planar gold(III) up to 1.9 mm/s off, most of all where the measured one is near zero."}, "notes": ["Spin–orbit coupling is left out, which can move the gradients at and beside Au and Sn. In our tests it moved some heavy elements' by next to nothing, and Bi's in Bi₂Se₃ by over half."], "values": {"sites": {"Au": {"isomer_shift_mm_per_s": null, "quadrupole_splitting_mm_per_s": -0.98, "Vzz_1e21_V_per_m2": -8.76, "asymmetry": 0.57, "Vzz_axis": "at right angles to c"}}}, "structure": {"cell": {"a": 8.412, "c": 4.244}, "sites": [["Pd", "8i", 0.3306, 0, 0], ["Au", "8h", 0.3303, 0.3303, 0], ["Sn", "2a", 0, 0, 0]], "relaxed_in": "r²SCAN", "starting_structure": "a calculated one from the Alexandria database"}, "ground_state": {"method": "r²SCAN", "program": "dft", "energy_above_hull_meV_per_atom": 83, "magnetic_order": "none"}, "notes_on_the_results": {"notes": ["The parameters are for atoms at rest. Velocities are for the γ ray of 77.3 keV. The splitting has the sign of eQVzz, for the ground level's tabulated quadrupole moment Q of +547 mb (Stone, IAEA, INDC(NDS)-0833, 2021).", "At Au the isomer shift comes out as +0.62 mm/s.", "By Löwdin's projections in the DFT code, Au's d orbitals hold 9.71 electrons, and dxy + dx²−y² − (dxz + dyz)/2 − dz² is −0.02, with z along the axis of Vzz. These counts move charge from anions to cations, so they compare only between sites with like neighbours, and to about 0.03 electron. A positive imbalance makes Vzz more positive, but uneven p orbitals, which aren't counted, often outweigh it.", "The isomer shift is against a source in Pt, from the density at the nucleus by a straight line that is fitted to the measured shifts of 12 sites. It misses those by nearly a fifth of their range, so the shift isn't given as a value."]}, "run_times": {"this_property": ["r²SCAN single point with electric field gradients (9 atoms, 2,880 k-points): 3.5 min on 4 vCPUs (Intel Xeon).", "r²SCAN single point with electric field gradients on a coarser k-mesh as a check (9 atoms, 1,215 k-points): 1.8 min on 4 vCPUs (Intel Xeon).", "r²SCAN single point (9 atoms, 648 k-points): 28 s on 4 vCPUs (Intel Xeon).", "Together these used 23 vCPU-minutes."]}}